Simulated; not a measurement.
{"material": "amorphous N₄₀Si₃₆W₂₄", "nominal_atomic_percent": {"N": 40.0, "Si": 36.0, "W": 24.0}, "how_its_cells_were_made": "The learned potential PET-MAD-S 1.6 cooled 6 melts of about 100 atoms (starting temperature 3100 to 3300 K) at 68 to 73 K/ps, with its pressure corrected to DFT's, to 45% of their starting temperature, and then to 300 K in a few ps. VASP, in r²SCAN at one k-point, without spin, then relaxed each glass's atoms and volume at 0 K. Springs keep nitrogen atoms from pairing while a cell is hot, so a real melt might lose that nitrogen as gas. So fast a quench leaves more disorder than a real glass has, and the composition may really crystallise or unmix. A quench can leave far fewer Si–N bonds than a sputtered film has.", "caution": "Some of these results are doubtful; see the notes after them.", "cell": "Number 6 of 6. One cell's values scatter about the glass's.", "atoms_in_the_cell": {"N": 40, "Si": 36, "W": 24}, "structure": {"method": "A learned potential's quench, relaxed in r²SCAN by VASP.", "cubic_cell_side_angstrom": 10.924, "positions_angstrom": {"N": [[9.58, 4.46, 7.03], [9.39, 6.29, 3.5], [4.28, 10.73, 8.29], [8.36, 1.71, 0.22], [5.39, 10.62, 0.08], [3.83, 7.28, 3.69], [5.09, 8.66, 5.88], [4.14, 6.3, 1.04], [1.65, 6.99, 2.15], [3.13, 3.76, 1.95], [2.02, 10.75, 1.53], [5.52, 4.29, 3.32], [7.78, 8.17, 2.09], [2.39, 1.83, 9.07], [7.81, 3.44, 2.49], [9.43, 9.13, 4.53], [7.46, 3.64, 8.81], [5.28, 5.43, 6.03], [7.66, 4.21, 5.21], [3.38, 6.4, 7.35], [0.39, 4.55, 2.09], [0.49, 2.29, 7.12], [5.81, 4.26, 0.52], [10.49, 6.8, 0.5], [0.88, 4.17, 8.98], [5.38, 5.46, 8.91], [3.42, 3.74, 7.4], [7.01, 7.04, 4.65], [10.59, 3.73, 4.58], [6.28, 9.69, 3.99], [9.59, 5.61, 9.12], [3.25, 4.24, 10.19], [7.45, 6.21, 7.42], [2.77, 4.61, 4.62], [9.48, 0.62, 3.12], [5.21, 2.68, 9.12], [4.51, 10.86, 2.54], [1.92, 6.81, 9.34], [4.12, 2.08, 3.97], [7.18, 0.74, 8.82]], "Si": [[4.08, 4.59, 0.74], [0.58, 2.27, 4.14], [6.87, 8.71, 5.32], [9.22, 6.77, 10.25], [3.56, 3.02, 8.98], [1.69, 9.16, 5.1], [8.38, 4.93, 8.14], [3.31, 7.46, 2.02], [6.59, 2.2, 8.14], [6.96, 5.72, 5.82], [6.66, 4.68, 2.01], [10.74, 5.19, 3.62], [5.15, 7.59, 0.39], [6.81, 3.24, 3.99], [7.14, 1.01, 5.94], [4.46, 5.1, 7.49], [6.42, 6.94, 8.8], [2.66, 0.15, 8.87], [3.43, 7.57, 8.64], [7.18, 9.8, 8.35], [0.83, 5.86, 1.09], [1.81, 5.16, 10.03], [4.1, 1.04, 5.48], [10.88, 5.2, 7.89], [0.83, 8.19, 9.36], [0.7, 2.42, 8.92], [10.59, 8.52, 0.72], [7.73, 6.67, 3.04], [10.33, 7.72, 3.97], [9.91, 1.43, 6.41], [3.9, 3.77, 3.52], [6.05, 4.09, 9.73], [1.4, 3.16, 1.87], [9.22, 3.57, 5.67], [10.02, 7.91, 7.51], [8.95, 0.69, 8.42]], "W": [[5.96, 0.9, 3.8], [4.18, 7.01, 5.54], [0.33, 0.93, 1.99], [9.26, 9.61, 2.44], [5.01, 9.21, 9.37], [9.53, 9.45, 9.45], [8.84, 9.88, 6.47], [0.85, 9.84, 7.52], [1.24, 9.12, 2.56], [7.45, 8.24, 10.8], [3.5, 9.61, 6.84], [6.37, 9.75, 1.97], [2.76, 0.73, 3.25], [8.05, 1.52, 2.16], [10.78, 10.81, 4.58], [3.82, 9.73, 1.01], [4.15, 9.46, 4.04], [10.13, 1.1, 10.57], [1.7, 6.75, 4.3], [7.29, 0.07, 10.8], [1.21, 10.2, 10.64], [1.97, 3.66, 6.07], [1.48, 7.14, 6.82], [1.74, 0.99, 6.11]]}}, "density": {"method": "The volume that VASP's r²SCAN gave after the learned potential's quench.", "known_error": "Against 31 measured amorphous metals it was 3% high on average, and its root-mean-square error in a change was 9%.", "g_per_cm3": 7.62}, "resistivity": {"method": "Calculated by the Kubo–Greenwood formula, in r²SCAN without spin, by our plane-wave PAW DFT code, at 500 eV on a shifted 3×3×3 mesh. The formula's delta function is broadened to a half-width of 0.1 eV at 1/e of its height. The conductivity is averaged over the axes. The structure is VASP's relaxed one, with no thermal motion, so the temperature enters only by the Fermi function. Spin–orbit coupling, localisation beyond the cell, and a real sample's impurities, voids and surfaces are left out.", "known_error": "Our check covered only alloys that are at least half metal, which this isn't. One paper's six films of Ta, W or Mo, with over half Si and N, came out at 0.4 to 1.1 of their measured values.", "cautions": ["Some of these results are doubtful; see the notes after them."], "at_300_k_microohm_cm": 1460.0, "at_other_broadenings_microohm_cm": {"0.05 eV": 2750.0, "0.2 eV": 1090.0, "0.4 eV": 732.0}, "notes_on_the_results": {"cautions": ["In this cell, the program found no broadening at which the conductivity is level at 300 K.", "Halving or doubling the broadening changes it by over a fifth, so it isn't converged."]}}, "density_of_states": {"method": "Our sums over the same levels, in r²SCAN without spin, by our plane-wave PAW DFT code, each broadened by exp(−x²/s²) with s = 0.15 eV, and counting both spins.", "known_error": "It wasn't checked against measurements. A measured Sommerfeld coefficient is larger than the bare one, by the electrons' coupling to vibrations and spins.", "at_the_fermi_level_per_ev_and_atom": 0.18}, "notes_on_the_results": {"caution": ["Some or all of this alloy's cells have partly unmixed, into domains about as wide as a cell. So the values can depend on the cell's size, and needn't be a uniform glass's."]}, "run_times": ["r²SCAN ground state and Kubo–Greenwood sums in our DFT code (100 atoms): 125 s on 16 vCPUs (Intel Xeon)."]}